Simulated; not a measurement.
{"formula": "Fe4Co3", "space_group": "C2/m", "property": "magnetocrystalline anisotropy and orbital moments", "method": {"name": "r²SCAN with spin–orbit coupling, in the projected form, by second variation, summed by tetrahedra, without the spins' canting", "program": "dft", "known_error": "On 20 ferromagnetic metals in our tests, given their measured structures and orders, it had the measured easy direction for 16 and the anisotropy constant within a factor of two for 10, but another order can reverse its sign. r²SCAN has no unique form for spins that can tilt. On 60 random magnets with small cells, in the DFT code but with smearing, older PAW data and coarser k-meshes, the spin–orbit part in its multicollinear form, which we trust less, differed from the projected form's by a median of 21%, and had the other sign for 6."}, "notes": ["The anisotropy field is 2K/M, the magnetic hardness is √(K/μ₀M²), and the bound on the energy product is for a coercivity as large as that field.", "The anisotropy is for 0 K, and includes the dipolar energy. We haven't tested the orbital moments against measurements.", "An element's sites are numbered as they come in the structure.", "The remaining notes are on the crystal's structure and ground state.", "r²SCAN puts the magnetic metals Cr, Fe and Co too low in energy beside many of their compounds, so one that has been made can seem unstable, most of all where that element is among its competing phases.", "r²SCAN can give a metal moments that are too large, or that the real one lacks, and can choose the wrong order."], "caution": "The crystal's structure or ground state is in some doubt; see the notes after the results.", "structure": {"cell": {"a": 9.019, "b": 2.828, "c": 6.348, "beta": 98.36}, "sites": [["Fe", "4i", 0.2889, 0, 0.8557], ["Fe", "4i", 0.4309, 0, 0.2869], ["Co", "2a", 0, 0, 0], ["Co", "4i", 0.1431, 0, 0.4296]], "relaxed_in": "r²SCAN", "starting_structure": "a calculated one from the Alexandria database"}, "values": {"anisotropy_constant_MJ_per_m3": 0.085, "anisotropy_energy_meV_per_magnetic_atom": 0.0061, "easy_axis": "[−0.18 0 1]", "hard_axis": "[1 0 0.56]", "direction_is_clear_of_the_k_point_error": true, "anisotropy_field_T": 0.087, "magnetic_hardness_parameter": 0.13, "bound_on_the_energy_product_kJ_per_m3": 164, "spin_magnetisation_T": 2.45, "orbital_moments_μB": {"spins along [−0.18 0 1]": {"Fe1": 0.055, "Fe2": 0.054, "Co1": 0.067, "Co2": 0.071}, "spins along b": {"Fe1": 0.054, "Fe2": 0.053, "Co1": 0.068, "Co2": 0.071}}}, "ground_state": {"method": "r²SCAN", "program": "dft", "energy_above_hull_meV_per_atom": 36, "magnetic_order": "ferromagnetic"}, "notes_on_the_results": {"notes": ["Spin–orbit coupling is added to the collinear state by second variation. In r²SCAN the spin moments within atomic spheres are Fe1 2.93, Fe2 2.99, Co1 1.95, Co2 1.99 μB. The magnetic atoms are taken to be those of Fe1, Fe2, Co1 and Co2.", "The easiest direction is [−0.18 0 1]. Spins along b cost 0.0061 meV per magnetic atom more, and along [1 0 0.56], the hardest, 0.0286. The barrier between the first two is K = 0.085 MJ/m³, to within about 0.027 from the k-points and how they are summed.", "In meV per magnetic atom, the energy along b less that along [−0.18 0 1] is made of +0.0048 from spin–orbit coupling in second variation with smearing, +0.0025 from removing the smearing and −0.0012 from the dipolar fields between the atoms (without a sample's shape). Half the change in each element's spin–orbit energy is Fe +0.0135, Co −0.0087. That splits what two elements cause together equally between them, and would add up to the first part if second order were exact. The shares leave out what removing the smearing adds, so they are at best a rough guide to which element causes the anisotropy.", "Orbital moments are means over a site's atoms, projected on orthogonalised (Löwdin) atomic orbitals, in second variation, and positive where parallel to the atom's spin.", "The dipolar part is summed over the spin density of the run without spin–orbit coupling. It leaves out each atom's field on itself, taking an atom to be all the points that lie nearest to it.", "In its projected form, r²SCAN sees the spin density only along the direction that is being tested, so a tilt of the spins away from that direction has no exchange field. Symmetry lets the spins cant when they lie along some of these directions. The projected form leaves out the energy of that canting, which can exceed the whole anisotropy, and reverse its sign.", "The finest k-mesh has 3,840 points. The directions' energies are summed on it by tetrahedra, which have no smearing but converge more slowly with the k-mesh. The density, the spin and orbital moments and the elements' shares have a Gaussian smearing of 0.1 eV. The PAW data and the cutoff, of 561 eV, are the defaults of the DFT code.", "The remaining notes are on the crystal's structure and ground state.", "Another structure of this formula, one from Alexandria in space group I4/mmm, lies 29 meV per atom below the crystal."]}, "run_times": {"this_property": ["r²SCAN single point (7 atoms, 480 k-points, spin-polarised): 55 s on 4 vCPUs (Intel Xeon).", "NumPy and SciPy, dipolar sum over the spin density: 7 s on 4 vCPUs (Intel Xeon).", "r²SCAN single point with force-theorem magnetic anisotropy, continued from the converged state (7 atoms, 480 k-points, 3,840-point k-mesh for the non-self-consistent bands, spin-polarised): 12 min on 4 vCPUs (Intel Xeon).", "Together these used 52 vCPU-minutes."]}}